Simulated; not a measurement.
{"formula": "ScAg3In", "space_group": "Cmcm", "property": "optical response and colour of a metal", "method": {"name": "r²SCAN", "program": "dft", "known_error": "In our tests on 21 metals, its reflectance near 633 nm missed the measured one by 4 percentage points in the median, but by 19 to 28 in copper, TiN and AuAl₂, and in an earlier test by 38 in VN."}, "notes": ["The spectrum is that of independent particles, without local fields or spin–orbit coupling. The free electrons' damping isn't calculated, but taken as 0.1 eV. The transitions between bands are smeared by 0.1 eV, and their lifetimes, which would smooth peaks and dips, are left out.", "A reflectance is a flat surface's at normal incidence, and the colour is that of its mirror reflection in daylight. They and ε are means over polarisations. The film is free-standing and has that mean ε, and the sunlight is AM1.5G. The sphere is far smaller than the wavelength, and a value for a range is a mean over photon energy. The dip is the lowest clear local minimum from 390 to 750 nm, and its place is only rough.", "r²SCAN puts the filled d bands of Ag too high, so any transitions from them begin too low, in a true metal by some tenths of an eV.", "The lowest plasmon is taken as the first energy at which ε₁ rises through zero with an ε₂ under 2, or under 5 if that zero is sharp. The strongest peak of energy loss can lie far higher. Over 8 eV ε₁ often grazes zero, so the plasmon can be many eV wide, and another zero could have counted. Its energy hasn't been tested against measurement."], "values": {"unscreened_plasma_energy_of_free_electrons_eV": 3.96, "least_unscreened_plasma_energy_over_polarisations_eV": 2.62, "polarisation_of_plasmon_and_onset": "along a", "lowest_plasmon_eV": 10.31, "interband_onset_eV": null, "reflectance_percent": {"450 nm": 48, "550 nm": 50, "633 nm": 57, "650 nm": 58}, "permittivity_at_633_nm": {"ε1": -4.9, "ε2": 17}, "dip_in_reflectance": {"wavelength_nm": 450, "reflectance_percent": 48}, "interband_ε2": {"0.5 eV": 34, "0.75 eV": 29, "1 eV": 31, "1.25 eV": 38, "1.5 eV": 30, "2 eV": 16, "3 eV": 16, "5 eV": 6.4}, "plasmonic_quality_−ε1/ε2_at_633_nm": 0.28, "colour_CIELAB": {"L*": 77, "a*": 4, "b*": 2, "C*": 5}, "sunlight_absorbed_by_an_opaque_piece_percent": 42, "daylight_through_a_10_nm_film_percent": 29, "width_of_hyperbolic_range_eV": 0.0, "absorption_of_a_small_sphere_in_water_um2_per_um3": {"400 to 700 nm": 16, "700 to 1350 nm": 4.8}, "mean_interband_ε2_from_800_to_2500_nm": 32}, "structure": {"cell": {"a": 4.895, "b": 15.654, "c": 4.891}, "sites": [["Sc", "4c", 0, 0.1464, 0.25], ["Ag", "4c", 0, 0.5454, 0.25], ["Ag", "4c", 0, 0.7507, 0.25], ["Ag", "4c", 0, 0.9525, 0.25], ["In", "4c", 0, 0.3512, 0.25]], "relaxed_in": "r²SCAN", "starting_structure": "a calculated one from the Alexandria database"}, "ground_state": {"method": "r²SCAN", "program": "dft", "energy_above_hull_meV_per_atom": 33, "magnetic_order": "none"}, "notes_on_the_results": {"notes": ["The free electrons' plasma energy is 3.96 eV (5.0 along a, 2.6 along b and 3.8 along c). The plasmon is given for light polarised along a, where the crystal conducts best. That polarisation's ε₁ first rises through zero at 1.39 eV, but with an ε₂ of 21 that is too damped to count as a plasmon. The lowest zero that is sharp, or has little loss, is the plasmon at 10.31 eV.", "Up to 8 eV, the mean ε₂ of the transitions between bands has a local peak of 39 at 1.2 eV. For light polarised along a, the ε₂ of the transitions between bands is already over 1 at 0.3 eV, the lowest energy that is looked at, so no onset is given. A clear window, in which it stays under 1 just above the plasmon, is looked for only where the plasmon lies under 5 eV.", "At 633 nm, by axis, ε is −1.1 + 16i along a, −11 + 19i along b and −2.0 + 17i along c. Depending on the polarisation, it reflects 51% along a, 67% along b and 53% along c, a contrast of 15 points by the unrounded values.", "The absorption of a small sphere of it in water has no strong, clear peak between 0.5 and 5 eV, but rises to 82 μm² per μm³ by 5 eV. The sphere's plasmon needs ε₁ near −3.5 and a small ε₂.", "From 0.34 eV to 1.32 eV, ε₁ is negative for one polarisation and positive for another, and that is the widest of several such stretches. But to count as hyperbolic it has to be larger in size than ε₂ in both, and no such range is 0.05 eV wide. Within that stretch it comes nearest at 0.78 eV, where ε is −15 + 25i along a, 22 + 39i along b and −1.8 + 33i along c."]}, "run_times": {"this_property": ["r²SCAN single point with independent-particle optics (10 atoms, 336 k-points, 168-point k-mesh for the optics, 147 bands, k·p interpolation between the k-points): 97 s on 4 vCPUs (AMD EPYC)."]}}